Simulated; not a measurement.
{"formula": "SrGa2AlGe", "space_group": "Imm2", "property": "optical response and colour of a metal", "method": {"name": "r²SCAN", "program": "dft", "known_error": "In our tests on 21 metals, its reflectance near 633 nm missed the measured one by 4 percentage points in the median, but by 19 to 28 in copper, TiN and AuAl₂, and in an earlier test by 38 in VN."}, "notes": ["The spectrum is that of independent particles, without local fields or spin–orbit coupling. The free electrons' damping isn't calculated, but taken as 0.1 eV. The transitions between bands are smeared by 0.1 eV, and their lifetimes, which would smooth peaks and dips, are left out.", "A reflectance is a flat surface's at normal incidence, and the colour is that of its mirror reflection in daylight. They and ε are means over polarisations. The film is free-standing and has that mean ε, and the sunlight is AM1.5G. The sphere is far smaller than the wavelength, and a value for a range is a mean over photon energy.", "The lowest plasmon is taken as the first energy at which ε₁ rises through zero with an ε₂ under 2, or under 5 if that zero is sharp. The strongest peak of energy loss can lie far higher. Over 8 eV ε₁ often grazes zero, so the plasmon can be many eV wide, and another zero could have counted. Its energy hasn't been tested against measurement."], "structure": {"cell": {"a": 4.412, "b": 4.624, "c": 10.516}, "sites": [["Sr", "2a", 0, 0, 0], ["Ga", "2a", 0, 0, 0.3719], ["Ga", "2b", 0, 0.5, 0.7451], ["Al", "2b", 0, 0.5, 0.2501], ["Ge", "2a", 0, 0, 0.6164]], "relaxed_in": "r²SCAN", "starting_structure": "a calculated one from the Alexandria database"}, "values": {"unscreened_plasma_energy_of_free_electrons_eV": 5.02, "least_unscreened_plasma_energy_over_polarisations_eV": 2.94, "polarisation_of_plasmon_and_onset": "along b", "lowest_plasmon_eV": 13.27, "interband_onset_eV": null, "reflectance_percent": {"450 nm": 62, "550 nm": 62, "633 nm": 61, "650 nm": 61}, "permittivity_at_633_nm": {"ε1": 2.3, "ε2": 29}, "interband_ε2": {"0.5 eV": 21, "0.75 eV": 29, "1 eV": 25, "1.25 eV": 22, "1.5 eV": 27, "2 eV": 28, "3 eV": 18, "5 eV": 5.9}, "colour_CIELAB": {"L*": 83, "a*": -1, "b*": 0, "C*": 1}, "sunlight_absorbed_by_an_opaque_piece_percent": 39, "daylight_through_a_10_nm_film_percent": 15, "width_of_hyperbolic_range_eV": 0.0, "absorption_of_a_small_sphere_in_water_um2_per_um3": {"400 to 700 nm": 11, "700 to 1350 nm": 3.6}, "mean_interband_ε2_from_800_to_2500_nm": 25}, "ground_state": {"method": "r²SCAN", "program": "dft", "energy_above_hull_meV_per_atom": 106, "magnetic_order": "none"}, "notes_on_the_results": {"notes": ["The free electrons' plasma energy is 5.02 eV (5.1 along a, 6.4 along b and 2.9 along c). The plasmon is given for light polarised along b, where the crystal conducts best. With the transitions between bands, the lowest plasmon lies at 13.27 eV, where that polarisation's ε₁ rises through zero and ε₂, with the free electrons' part, is 0.14.", "Up to 8 eV, the mean ε₂ of the transitions between bands has local peaks of 29 at 0.8 eV and 30 at 1.8 eV. For light polarised along b, the ε₂ of the transitions between bands is already over 1 at 0.3 eV, the lowest energy that is looked at, so no onset is given. A clear window, in which it stays under 1 just above the plasmon, is looked for only where the plasmon lies under 5 eV.", "At 633 nm, by axis, ε is −0.09 + 25i along a, −11 + 26i along b and 18 + 35i along c. Depending on the polarisation, it reflects 57% along a, 67% along b and 58% along c, a contrast of 10 points.", "The absorption of a small sphere of it in water has no strong, clear peak between 0.5 and 5 eV, but rises to 63 μm² per μm³ by 5 eV. The sphere's plasmon needs ε₁ near −3.5 and a small ε₂.", "From 0.55 eV to 2.46 eV, ε₁ is negative for one polarisation and positive for another. But to count as hyperbolic it has to be larger in size than ε₂ in both, and no such range is 0.05 eV wide. Within that stretch it comes nearest at 0.70 eV, where ε is −25 + 44i along a, −34 + 44i along b and 9.4 + 13i along c."]}, "run_times": {"this_property": ["r²SCAN single point with independent-particle optics (5 atoms, 576 k-points, 65 bands, k·p interpolation between the k-points): 51 s on 4 vCPUs (AMD EPYC)."]}}